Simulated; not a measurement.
{"material": "amorphous Si₆₁B₃₉ oxide", "family": "silicate glasses and oxynitrides", "design": {"base": "B", "second": "Si", "second_percent": 61, "third": null, "third_percent": 0, "fourth": null, "fourth_percent": 0, "nitrogen": 0}, "nominal_atomic_percent": {"B": 13.9, "O": 64.35, "Si": 21.75}, "method": "One cell of this glass, which learned potentials quenched from the melt and DFT then relaxed. One cell's values scatter about the glass's. Springs kept the hot anions from pairing. So fast a quench leaves more disorder than a real glass has, and the composition may really crystallise or unmix. VASP then calculated the cells in r²SCAN+rVV10 at one k-point, without spin. A cell counts as relaxed if no force is over 0.15 eV/Å. A learned potential proposes how the ions follow a strain or a field, and directions in which it slides are pinned. That can leave one cell's modulus a fifth too high. The moduli are Voigt's averages, an upper bound. Neighbours are counted within 1.32 times the cation's usual distance to its three nearest anions, and their means are over the cations. The mean bond length averages each kind of bond's median. The formation energy is from the elements' crystals and molecules, whose runs had their own cutoff and k-meshes, with no correction. The electrons' responses are plain r²SCAN's. The spectrum is of independent electrons on a finer mesh, with the empty bands raised by HSE06's shift. Tauc's line is fitted where α is 30,000 to 200,000 per cm, and no gap is given where it ends well below the cells' lowest transitions. The index is at 633 nm, from ε∞ in a finite field, with that spectrum's dispersion.", "check_against_measurements": {"summary": "Against measurements on dense films and bulk glasses of oxides and oxynitrides, this method's mean error, and its root-mean-square error in a change, were: density 1% low and 5% (45 cases); Young's modulus 18% low and 21% (29 cases); index 1% high and 3% (34 cases); dielectric constant κ 3% low and 37% (76 cases); Tauc gap 13% low and 23% (31 cases, and 1 with no value). Over amorphous materials of all sorts, they were 1% high and 2% for 50 bond lengths, and 1% high and 13% for 53 coordination numbers. No formation energy or thermal conductivity was compared.", "properties": {"density": {"bar": "met", "least_change_taken_as_resolved": "12%"}, "Young's modulus": {"bar": "missed, with an error in a change of 21% (23% among films), against a bar of 11% and 64% for predicting no change", "least_change_taken_as_resolved": "26%"}, "refractive index": {"bar": "missed, with an error in a change of 4.1% among films, against a bar of 3.5% and 19% for predicting no change", "least_change_taken_as_resolved": "7%"}, "dielectric constant κ": {"bar": "missed, with an error in a change of 37% (45% among films), against a bar of 15% and 90% for predicting no change", "least_change_taken_as_resolved": "57%"}, "Tauc gap": {"bar": "missed, with an error in a change of 23%, against a bar of 9% and 39% for predicting no change", "least_change_taken_as_resolved": "26%"}, "mean bond length": {"bar": "missed, with an error in a change of 2.7% among films, against a bar of 2% and 22% for predicting no change", "least_change_taken_as_resolved": "4%"}, "mean coordination number": {"bar": "missed, with an error in a change of 13% (15% among films), against a bar of 10% and 69% for predicting no change", "least_change_taken_as_resolved": "17%"}}}, "atoms_in_the_cell": {"B": 14, "O": 65, "Si": 22}, "density_g_per_cm3": 2.096, "youngs_modulus_gpa": 48.211, "mean_coordination": 3.611, "mean_bond_length_angstrom": 1.536, "formation_energy_ev_per_atom": -2.826, "static_dielectric_constant": 3.694, "refractive_index": 1.464, "tauc_gap_ev": 8.237, "bulk_modulus_gpa": 30.753, "shear_modulus_gpa": 19.46, "electronic_dielectric_constant": 2.121, "hse06_gap_between_levels_at_gamma_ev": 7.448, "failures": [], "structure_from_the_learned_potential": {"cubic_cell_side_angstrom": 11.256, "positions_angstrom": {"B": [[7.946, 7.516, 7.961], [8.509, 4.498, 2.217], [6.112, 1.72, 5.322], [3.449, 10.478, 6.817], [8.055, 2.367, 3.552], [6.09, 9.293, 1.42], [2.059, 2.297, 7.473], [1.886, 8.905, 3.024], [7.515, 7.501, 0.951], [1.188, 5.097, 1.387], [2.23, 5.171, 3.582], [11.129, 4.749, 4.48], [0.578, 9.59, 10.196], [3.078, 7.944, 7.146]], "O": [[0.837, 10.931, 10.132], [5.726, 0.331, 9.988], [6.869, 10.103, 0.614], [0.68, 8.396, 3.394], [3.104, 0.125, 5.853], [1.122, 8.812, 11.164], [2.746, 6.926, 6.295], [6.103, 0.431, 5.798], [10.67, 1.092, 5.68], [5.106, 6.968, 5.272], [3.512, 7.642, 8.396], [2.242, 4.894, 2.251], [3.348, 2.64, 7.734], [2.541, 8.251, 2.025], [7.203, 6.354, 0.287], [3.902, 9.62, 10.133], [10.415, 10.56, 3.153], [2.969, 9.213, 6.659], [4.214, 10.889, 7.869], [8.533, 10.857, 5.296], [11.047, 3.374, 4.48], [3.243, 7.24, 10.967], [4.927, 9.832, 1.897], [6.596, 10.96, 3.393], [3.404, 5.312, 4.236], [10.972, 9.028, 9.291], [3.233, 0.825, 10.042], [10.058, 2.627, 10.78], [5.466, 1.144, 1.37], [7.133, 2.141, 4.524], [8.29, 3.69, 3.29], [4.326, 4.84, 6.659], [8.625, 8.259, 0.63], [5.517, 2.855, 10.621], [1.561, 1.297, 4.141], [4.078, 0.645, 3.465], [5.087, 2.563, 5.622], [5.659, 7.778, 9.953], [10.998, 1.51, 1.73], [1.039, 6.31, 0.788], [8.587, 9.964, 9.831], [1.333, 1.558, 8.366], [1.319, 2.164, 10.971], [8.783, 5.83, 2.46], [8.428, 4.028, 0.955], [9.476, 8.062, 3.774], [7.679, 1.61, 0.031], [1.464, 2.728, 6.327], [2.357, 10.025, 3.63], [10.038, 5.538, 4.729], [7.981, 6.859, 9.15], [10.817, 9.664, 5.495], [7.857, 3.635, 9.666], [7.61, 6.615, 4.703], [8.906, 8.443, 7.669], [0.292, 4.09, 1.159], [9.836, 10.834, 7.648], [6.915, 7.261, 7.118], [6.507, 8.039, 1.744], [5.799, 5.247, 9.563], [6.593, 9.094, 5.243], [9.38, 10.868, 0.885], [8.708, 1.353, 2.905], [5.874, 3.16, 7.988], [1.051, 5.38, 4.247]], "Si": [[0.554, 2.103, 5.146], [8.51, 2.978, 10.993], [9.848, 0.458, 2.181], [6.987, 10.621, 4.935], [6.581, 7.509, 5.551], [4.076, 8.049, 9.85], [9.966, 10.944, 6.041], [9.593, 9.568, 8.626], [5.246, 0.044, 2.531], [6.243, 3.705, 9.448], [8.406, 9.813, 0.171], [4.304, 11.035, 9.476], [2.746, 0.192, 4.269], [10.64, 9.168, 3.957], [1.658, 1.042, 9.875], [3.881, 5.983, 5.622], [0.041, 2.605, 0.571], [1.972, 7.639, 0.631], [6.069, 1.417, 11.155], [9.014, 6.511, 3.933], [4.623, 3.296, 6.977], [6.665, 6.513, 10.03]]}}, "structure_relaxed_by_dft": {"cubic_cell_side_angstrom": 11.275, "positions_angstrom": {"B": [[7.95, 7.554, 7.992], [8.488, 4.523, 2.194], [6.121, 1.734, 5.324], [3.424, 10.509, 6.843], [8.07, 2.376, 3.551], [6.134, 9.263, 1.468], [2.06, 2.299, 7.478], [1.889, 8.919, 3.027], [7.581, 7.49, 1.004], [1.192, 5.103, 1.378], [2.245, 5.188, 3.571], [11.148, 4.736, 4.457], [0.582, 9.617, 10.217], [3.069, 7.968, 7.17]], "O": [[0.849, 10.958, 10.17], [5.746, 0.324, 9.992], [6.876, 10.058, 0.606], [0.689, 8.404, 3.42], [3.097, 0.117, 5.851], [1.102, 8.831, 11.194], [2.759, 6.967, 6.287], [6.125, 0.444, 5.804], [10.712, 1.068, 5.673], [5.125, 6.998, 5.288], [3.553, 7.639, 8.398], [2.251, 4.917, 2.238], [3.348, 2.659, 7.73], [2.532, 8.267, 2.016], [7.216, 6.377, 0.306], [3.903, 9.64, 10.123], [10.452, 10.573, 3.161], [2.897, 9.254, 6.744], [4.221, 10.932, 7.869], [8.553, 10.891, 5.305], [11.056, 3.36, 4.478], [3.222, 7.265, 10.968], [4.965, 9.8, 1.943], [6.623, 10.995, 3.396], [3.416, 5.366, 4.224], [11.007, 9.064, 9.292], [3.246, 0.826, 10.054], [10.067, 2.62, 10.816], [5.456, 1.095, 1.349], [7.131, 2.168, 4.513], [8.299, 3.695, 3.256], [4.32, 4.86, 6.647], [8.679, 8.26, 0.654], [5.523, 2.846, 10.632], [1.572, 1.302, 4.129], [4.095, 0.622, 3.47], [5.088, 2.567, 5.634], [5.658, 7.79, 10.002], [11.018, 1.502, 1.729], [1.03, 6.32, 0.781], [8.625, 9.978, 9.865], [1.35, 1.548, 8.378], [1.318, 2.168, 10.984], [8.729, 5.867, 2.452], [8.429, 4.062, 0.926], [9.491, 8.078, 3.76], [7.68, 1.618, 0.061], [1.458, 2.717, 6.328], [2.358, 10.043, 3.63], [10.055, 5.537, 4.67], [7.976, 6.894, 9.182], [10.817, 9.661, 5.51], [7.863, 3.606, 9.672], [7.647, 6.64, 4.753], [8.924, 8.465, 7.697], [0.298, 4.088, 1.162], [9.849, 10.861, 7.662], [6.914, 7.316, 7.146], [6.598, 8.034, 1.837], [5.826, 5.254, 9.61], [6.614, 9.123, 5.243], [9.368, 10.887, 0.911], [8.743, 1.352, 2.936], [5.867, 3.192, 7.999], [1.063, 5.348, 4.242]], "Si": [[0.559, 2.097, 5.139], [8.518, 2.979, 11.013], [9.868, 0.454, 2.196], [7.009, 10.651, 4.94], [6.599, 7.542, 5.572], [4.079, 8.064, 9.861], [9.985, 10.958, 6.053], [9.618, 9.593, 8.644], [5.26, 0.017, 2.535], [6.248, 3.71, 9.465], [8.429, 9.809, 0.184], [4.317, 11.057, 9.478], [2.751, 0.189, 4.266], [10.66, 9.176, 3.964], [1.668, 1.044, 9.892], [3.892, 6.018, 5.618], [0.043, 2.604, 0.575], [1.957, 7.655, 0.623], [6.074, 1.406, 11.169], [9.018, 6.531, 3.927], [4.622, 3.318, 6.977], [6.674, 6.534, 10.076]]}}, "run_times": ["melt and quench on the learned potential PET-MAD-S 1.6 (with VASP's single points, to correct its pressure), 6 runs (101 atoms): 6,829 to 8,253 s each on 4 vCPUs (AMD EPYC).", "r²SCAN+rVV10 relaxation in VASP, 6 runs (101 atoms): 195 to 372 s each on 16 vCPUs (AMD EPYC, Intel Xeon).", "r²SCAN response to a field in VASP, 4 runs (101 atoms): 624 to 1,955 s each on 16 vCPUs (AMD EPYC, Intel Xeon).", "r²SCAN response to a field in VASP (again, by damped steps, as the Born charges had missed their sum rule), 3 runs (101 atoms): 1,307 to 2,708 s each on 16 vCPUs (AMD EPYC).", "r²SCAN+rVV10 force constants in VASP, 4 runs (101 atoms): 436 to 773 s each on 16 vCPUs (AMD EPYC, Intel Xeon).", "r²SCAN+rVV10 elastic constants in VASP, 6 runs (101 atoms): 691 to 1,193 s each on 16 vCPUs (AMD EPYC).", "HSE06 levels in VASP, 4 runs (101 atoms): 136 to 221 s each on 16 vCPUs (AMD EPYC).", "r²SCAN optical spectrum in VASP, 4 runs (101 atoms): 351 to 750 s each on 16 vCPUs (AMD EPYC, Intel Xeon)."]}